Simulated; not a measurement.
{"formula": "BaSnSi3O9", "space_group": "P-6c2", "property": "point defect", "of": {"defect": "Al on Si's site"}, "method": {"name": "HSE06 supercell at one k-point, with the atoms held where r²SCAN left them after a search in PBEsol, and corrected for its size", "program": "VASP 6.6.1, with our DFT code for the band gap and the permittivities, and pydefect 0.10.1 for the correction", "known_error": "Only two deep acceptors' levels were checked, which were 0.06 and 0.13 eV deeper than measured; it binds localised holes less deeply than our study in r²SCAN, by up to 2 eV in the widest gaps."}, "notes": ["Charges from +1 to −1 were calculated, in a supercell of 84 atoms whose images lie 9.9 Å apart. There, at one mean-value k-point, away from Γ, VASP relaxed nine defect structures with PBEsol, and then, with r²SCAN, the best at each charge that the defect held. A relaxation stops, often at its first step in the second functional, once it is predicted to gain under 4 meV more in the first or 8 meV in the second, and that gain is counted. One that runs out of steps may have up to 50 meV left. The size correction (after Kumagai and Oba) uses a static permittivity of 7.2 to 8.1 by axis.", "Only the nearest neighbours are listed, so longer bonds may be left out.", "The remaining notes are on the crystal's structure and ground state.", "The gap in r²SCAN is typically 20 to 30% too narrow, by our tests."], "caution": "Some of these results are doubtful; see the notes after them.", "values": {"host_band_gap_eV": 5.8, "stable_charges": [0, -1], "further_charges_may_be_stable": true, "transition_levels": [{"charges": "0/-1", "above_valence_band_eV": 1.11, "below_conduction_band_eV": 4.69}]}, "structure": {"cell": {"a": 6.753, "c": 9.888}, "sites": [["Ba", "2a", 0, 0, 0], ["Sn", "2c", "1/3", "2/3", 0], ["Si", "6k", 0.4479, 0.0503, 0.25], ["O", "6k", 0.4173, 0.2774, 0.25], ["O", "12l", 0.0873, 0.41, 0.1144]], "relaxed_in": "r²SCAN", "starting_structure": "a measured one from the Crystallography Open Database"}, "ground_state": {"method": "r²SCAN", "program": "our DFT code", "energy_above_hull_meV_per_atom": 0, "magnetic_order": "none"}, "notes_on_the_results": {"notes": ["VASP then ran HSE06 on two of the defect's structures and on the perfect cell, with the atoms held. Those are the states that were stable in r²SCAN or might become so, and the hybrid hasn't tested any other charge. The valence-band top is the perfect cell's highest level, moved by r²SCAN's step from its k-point to the true top, and the gap of 5.8 eV is HSE06's by our DFT code. These values leave out spin–orbit coupling, which hardly changes the ground state's gap.", "As the Fermi level rises through the gap, the defect's charge goes from 0 to −1. (0/−1) lies 1.11 eV above the valence-band top and 4.69 eV below the conduction-band bottom. No positive state was found to be stable in the gap (but no starting structure put a second hole into the first one's distortion).", "Counting from the valence-band top, the study from r²SCAN's energies, in the same gap, has (0/−1) at 1.94 eV. That study's energy at a charge of 0 isn't plain r²SCAN's, whose self-interaction tends to spread a carrier. The trapped hole's energy is taken from its orbital, as calculated in the same structure without that carrier.", "At a charge of −1, it has 4 O at 1.72 to 1.76 Å, where Si had 4 O at 1.61 to 1.65 Å. At a charge of 0, with one unpaired electron and 75% of the atoms' spin on one O, it has 4 O at 1.69 to 1.79 Å, where Si had 4 O at 1.61 to 1.65 Å.", "With self-interaction taken out, the study in r²SCAN traps a hole 1.94 eV from the valence-band top, at a charge of 0. Methods can differ by half an eV or more on such a carrier, even on one structure.", "HSE06 often makes so wide a gap too narrow, by a few tenths of an eV or, in the widest, by over 2 eV, so levels may lie further from one edge or both than is given, and one just inside the true gap may be missed."]}, "run_times": {"this_property": ["Our DFT code, r²SCAN single point (28 atoms, 48 k-points): 6 s on 16 vCPUs (AMD EPYC).", "Our DFT code, HSE06 single point with band energies (28 atoms, 18 k-points, bands at 1 k-point): 85 s on 16 vCPUs (AMD EPYC).", "Our DFT code, r²SCAN single point with band energies (28 atoms, 75 k-points, bands at 4 k-points): 21 s on 4 vCPUs (AMD EPYC).", "Our DFT code, r²SCAN DFPT Γ-point phonons, permittivity and Born charges with their ground state (28 atoms, 48 k-points, further k-points of its own for the field's response): 3.0 min on 4 vCPUs (AMD EPYC 9R45).", "pydefect, finite-size charge corrections, 17 runs: 2 to 4 s each on 4 vCPUs, summing to 55 s.", "Its runs, timed or not, include those on the perfect crystal, and the semilocal search for the defect's structures."]}}